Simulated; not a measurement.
{"formula": "Mn3Ru", "space_group": "Immm", "property": "Bader charges", "method": {"name": "r²SCAN, with Bader's analysis of the density", "program": "our DFT code", "known_error": "In our tests on over 100 crystals, our DFT code's and VASP's mean charges of an element differed by 0.01 e in the median, and by about 0.3 e at most, in perchlorates, where our DFT code's match a calculation with all the electrons."}, "notes": ["Sites are numbered by element in the order of the structure's list, and are given only where an element's atoms differ by 0.05 e or more.", "A Bader charge is not an oxidation state: in a salt it's usually smaller, and in an alloy it also counts how the atoms share the space.", "Our own script averages the atoms' charges, and gives any maximum of the density on a bond between two like atoms of a non-metal or metalloid to those atoms.", "Electrons between the atoms, as in an electride, count as an atom's unless the density has a maximum there.", "The remaining notes are on the crystal's structure and ground state.", "A non-collinear magnetic order, of which none was calculated, may be lower.", "r²SCAN can give a metal moments that are too large, or that the real one lacks, and can choose the wrong order.", "r²SCAN's large moments on Mn made several metals' volumes over 5% too large in our tests."], "values": {"mean_charges_e": {"Mn": 0.35, "Ru": -1.04}, "charges_of_unlike_sites_e": {"Mn1": 0.23, "Mn2": 0.42, "Mn3": 0.31, "Mn4": 0.41}, "mean_basin_volumes_Å3": {"Mn": 12.2, "Ru": 18.7}}, "structure": {"cell": {"a": 3.307, "b": 4.086, "c": 16.338}, "sites": [["Mn", "2a", 0, 0, 0], ["Mn", "2c", 0.5, 0.5, 0], ["Mn", "4i", 0, 0, 0.2461], ["Mn", "4j", 0.5, 0, 0.1251], ["Ru", "4j", 0.5, 0, 0.3752]], "relaxed_in": "r²SCAN", "starting_structure": "a calculated one from the Alexandria database"}, "ground_state": {"method": "r²SCAN", "program": "our DFT code", "energy_above_hull_meV_per_atom": 6, "magnetic_order": "antiferromagnetic"}, "notes_on_the_results": {"notes": ["The remaining notes are on the crystal's structure and ground state.", "The crystal's relaxation began in space group I4/mmm with 8 atoms in the primitive cell, and didn't keep that symmetry.", "The crystal lies 6 meV per atom above another structure of this formula, one from our own calculations in space group P4/mmm."]}, "run_times": {"this_property": ["Our DFT code, r²SCAN single point with Bader charges (16 atoms, 396 k-points, spin-polarised): 39 s on 16 vCPUs (AMD EPYC)."]}}